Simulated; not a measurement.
{"formula": "LuGaTeO6", "space_group": "P312", "property": "spin–orbit splittings at the band edges", "method": {"name": "r²SCAN with spin–orbit coupling", "program": "dft", "known_error": "In our tests on 11 semiconductors with no atom heavier than tellurium, r²SCAN's split-off energies were typically 5% under the measured ones (in Carrier and Wei, arXiv:cond-mat/0403409), while its gaps are usually too narrow, and its spin splittings have had only one test against measurement (Sakano et al., arXiv:1205.3005)."}, "notes": ["The bands, and so the gap, were made self-consistent with spin–orbit coupling, with no atom moved.", "r²SCAN puts lutetium's filled 4f level too high, so it may form the valence top here or mix into it, where a real crystal's doesn't.", "Coordinates of k are in the reciprocal axes of the conventional cell.", "The remaining notes are on the crystal's structure and ground state.", "The gap in r²SCAN is typically 20 to 30% too narrow, by our tests."], "values": {"r²SCAN_gap_without_the_coupling_eV": 3.87, "r²SCAN_gap_with_the_coupling_eV": 3.85, "valence_top_at": "near k = (0.33, 0, 0)", "conduction_bottom_at": "Γ", "valence_spin_splitting_meV": 17, "conduction_spin_splitting_meV": 0, "conduction_spin_splitting_coefficient_α_eV_Å": "under 0.05"}, "structure": {"cell": {"a": 5.082, "c": 4.784}, "sites": [["Lu", "1a", 0, 0, 0], ["Ga", "1d", "1/3", "2/3", 0.5], ["Te", "1f", "2/3", "1/3", 0.5], ["O", "6l", 0.3625, 0.0082, 0.2766]], "relaxed_in": "r²SCAN", "starting_structure": "a guess, made by putting other elements into another crystal's structure, and relaxing or resizing it with learned potentials"}, "ground_state": {"method": "r²SCAN", "program": "dft", "energy_above_hull_meV_per_atom": 0, "magnetic_order": "none"}, "notes_on_the_results": {"notes": ["Without the coupling, neither edge is a threefold level that lies clear of the other bands, so no split-off energy is given.", "Spins at the valence edge: the band's two branches lie 17 meV apart. The edge is a valley away from the k-points at which time reversal makes them meet, so it has no linear coefficient. Of such points the band comes nearest to the edge at A, 21 meV lower, near which its branches part by 2αk, with α of 0.27 eV Å along [0 0 1] and next to nothing across it.", "Spins at the conduction edge: the band's two branches lie within 1 meV of each other. Near Γ they have no splitting that is linear in k, or one with a coefficient under 0.05 eV Å. The fit gives about 0.007, which is too small to be resolved here."]}, "run_times": {"this_property": ["r²SCAN+SOC single point with band energies (9 atoms, 96 k-points, with a search for the band edges over many further k-points): 15 s on 16 vCPUs (Intel Xeon)."]}}